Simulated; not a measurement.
{"formula": "CaZnGeO4", "space_group": "Cmcm", "property": "orbital make-up of the electronic states", "method": {"name": "r²SCAN, with Löwdin's projections of the states", "program": "our DFT code", "known_error": "In our tests on 61 crystals, our DFT code and VASP agreed within 0.05 eV on a centre and 1 point on a share nine times in ten, but another choice of orbitals often changes a share by 10 to 60% of itself, and typically moves a centre by 0.1 eV, or by 0.3 for an early metal's d and 0.7 for a metal's p."}, "notes": ["Our DFT code projects the states on free atoms' orbitals, made orthogonal by Löwdin's method, and our own script averages over energy, so counts and shares are approximate.", "A shell's centre is the mean energy of the middle 80% of its filled states, over all its element's atoms, and its marks are the means around their 10% and 90% points. Its count includes its share of the bonds, so a formally empty shell has one too.", "What a shell has below the lowest energy that is counted, as in the 2s bands of N, O and F, is left out, so its count can be short.", "In our tests against measurement (in arXiv:1505.05245 and arXiv:2007.11150), r²SCAN put the d states of Zn and Cd 1.6 to 3.2 eV too high.", "Energies are from the valence-band top, and states are counted down to −12 eV, or −17 for Zn 3d and Ge 4s. A shell may have gaps between its marks, so its centre is a mean and needn't be a level. Weight in a distant band can pull a mark far out, and the centre too.", "The shares of the highest filled and the lowest empty state are means over any states that are degenerate with them. Those within 0.3 eV can differ, since a flatter band nearby can outweigh that state.", "The empty d shell of Ca is projected on for the shares, and not for the counts.", "The d shell of Ca is wide enough to take in part of the neighbours' states, so its weight in the filled states can be too high.", "The remaining notes are on the crystal's structure and ground state.", "The gap in r²SCAN is typically 20 to 30% too narrow, by our tests."], "caution": "Some of these results are doubtful; see the notes after them.", "structure": {"cell": {"a": 6.075, "b": 9.252, "c": 6.37}, "sites": [["Ca", "4a", 0, 0, 0], ["Zn", "4c", 0, 0.3435, 0.25], ["Ge", "4c", 0, 0.6414, 0.25], ["O", "8f", 0, 0.2516, 0.5232], ["O", "8g", 0.2205, 0.5146, 0.25]], "relaxed_in": "r²SCAN", "starting_structure": "a calculated one from the Alexandria database"}, "values": {"filled_shells": {"Zn 3d": {"electrons_per_atom": 9.9, "centre_eV": -4.38, "lower_mark_eV": -5.1, "upper_mark_eV": -2.2}, "Ge 4s": {"electrons_per_atom": 0.5, "centre_eV": -6.75, "lower_mark_eV": -6.9, "upper_mark_eV": -5.2}, "Ge 4p": {"electrons_per_atom": 1.0, "centre_eV": -3.79, "lower_mark_eV": -5.2, "upper_mark_eV": -2.2}, "O 2p": {"electrons_per_atom": 5.2, "centre_eV": -2.13, "lower_mark_eV": -5.2, "upper_mark_eV": -0.5}}, "shares_within_0.3_eV_of_the_valence_band_top_percent": {"O 2p": 94, "Zn 3d": 3, "Ca 3d": 1, "the rest": 1}, "shares_within_0.3_eV_of_the_conduction_band_bottom_percent": {"Ge 4s": 10, "O 2p": 8, "Ge 4p": 3, "Ca 3d": 2, "Zn 3d": 1, "the rest": 76}, "shares_of_the_highest_filled_state_percent": {"O 2p": 97, "Zn 3d": 2, "the rest": 1}, "shares_of_the_lowest_empty_state_percent": {"Ge 4s": 10, "O 2p": 5, "Ge 4p": 3, "Ca 3d": 2, "Zn 3d": 1, "the rest": 79}}, "ground_state": {"method": "r²SCAN", "program": "our DFT code", "energy_above_hull_meV_per_atom": 36, "magnetic_order": "none"}, "notes_on_the_results": {"notes": ["The rest of the states lies in shells that aren't named, such as most elements' outer s, or in no orbital, as between the atoms. At the conduction-band bottom it is so large that the named shells are a poor description. Most metals' empty p shells aren't projected on, so their neighbours' counts and shares take in part of that weight."]}, "run_times": {"this_property": ["Our DFT code, r²SCAN single point with density of states, 2 runs (14 atoms, 100 k-points, 1,089-point k-mesh for the density of states): 14 to 16 s each on 16 vCPUs (AMD EPYC).", "Of these, the runs added for the analysis of the shells (methods run: r²SCAN) used 4.3 vCPU-minutes.", "Of these, the runs added for the analysis of the band edges (methods run: r²SCAN) used 3.7 vCPU-minutes.", "A calculation may also rest on runs that weren't added for it."]}}